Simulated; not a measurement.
{"formula": "La3NiGaS7", "space_group": "P6_3", "property": "altermagnetism and spin splitting", "method": {"name": "r²SCAN", "program": "dft", "known_error": "Its classing of a given order agreed with a second analysis for all 137 antiferromagnets in our tests, and r²SCAN overstated the largest splitting by 40% in the one metal that we set against photoemission (Yang et al., arXiv:2405.12575)."}, "notes": ["These values belong to the calculated collinear order, which may well not be the real one, and another order would have others.", "The remaining notes are on the crystal's structure and ground state.", "r²SCAN can choose the wrong magnetic order, or give one to a crystal that really has none."], "caution": "Some of these results are doubtful; see the notes after them.", "structure": {"cell": {"a": 10.135, "c": 6.134}, "sites": [["La", "6c", 0.146, 0.3736, 0], ["Ni", "2a", 0, 0, 0.3056], ["Ga", "2b", "1/3", "2/3", 0.4215], ["S", "2b", "1/3", "2/3", 0.7862], ["S", "6c", 0.0889, 0.2229, 0.5646], ["S", "6c", 0.0966, 0.5763, 0.2766]], "relaxed_in": "r²SCAN", "starting_structure": "a guess, made by putting other elements into a known structure and scaling its cell"}, "values": {"is_altermagnet": true, "largest_spin_moment_within_a_sphere_μB": 1.4, "wave_type": "g", "mean_splitting_in_the_top_1_eV_of_filled_states_eV": 0.018, "mean_splitting_in_the_bottom_1_eV_of_empty_states_eV": 0.007, "largest_splitting_in_those_filled_states_eV": 0.109, "is_clearly_below_other_sorts_of_order": false, "best_other_order_less_best_altermagnet_meV_per_magnetic_atom": 0.1}, "ground_state": {"method": "r²SCAN", "program": "dft", "energy_above_hull_meV_per_atom": 0, "magnetic_order": "antiferromagnetic"}, "notes_on_the_results": {"notes": ["In the calculated order, spins are opposed in all of the Ni–Ni pairs at 3.07 Å. The real crystal's pattern can be another.", "It is an altermagnet, of g-wave type. No translation or inversion takes one spin's atoms to the other's, but a sixfold screw rotation does. So the two spins' bands are split, with a sign that changes across four surfaces through Γ. Of the orders that were searched, the best that isn't an altermagnet lies within 0.5 meV per Ni of it, which is too close to rank. That compares the best order of each sort on the structure and k-points of the search's rougher runs, and so leaves out what each gains by relaxing. The two oppose about the same shares of the near pairs of spins, so a list of orders by those shares may show them as one. An order that alternates from cell to cell is no altermagnet. For each of the 3 distinct ways to double the cell, the one that is most like this order was also run, with no atom moved from this order's own relaxed structure. The lowest of those, which alternates across the (100) planes, lies within 0.5 meV per Ni of it, which is too close to rank. The energy that is given for the best other order counts the lowest of the doubled cells too.", "The splittings leave out spin–orbit coupling, and are between each band and the same band of the other spin at its k-point. A mean splitting is over a mesh of 251 k-points that is skewed to keep off the planes where symmetry allows no splitting. The largest splitting found in the top 1 eV of the filled states is 0.11 eV, between −0.19 and −0.08 eV from the valence top, at a point near k = (0.3, 0.32, 0.28). Bands are paired in order of energy, which understates a splitting where they cross. Here k is in the reciprocal axes of the conventional cell.", "The remaining notes are on the crystal's structure and ground state.", "Without a U, the gap in r²SCAN of a compound with moments on an open d shell can be several times too narrow."]}, "run_times": {"this_property": ["r²SCAN single point with band energies (24 atoms, 96 k-points, bands at 125 k-points, spin-polarised): 2.4 min on 16 vCPUs (AMD EPYC).", "r²SCAN single point, 4 runs (spin-polarised): from 30 s (24 atoms, 96 k-points) to 62 s (48 atoms, 48 k-points) on 16 vCPUs (AMD EPYC), summing to 3.1 min.", "Together these used 88 vCPU-minutes."]}}